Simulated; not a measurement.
{"formula": "AgCuAl2Se4", "space_group": "I-42m", "property": "self-trapping of a carrier as a small polaron", "of": {"carrier": "hole"}, "method": {"name": "r²SCAN supercell at one k-point, searched from several distortions in PBEsol, with the carrier's self-interaction avoided by taking its energy from an orbital of the distorted, neutral cell and its forces from a run with a twentieth of it", "program": "VASP 6.6.1, with our DFT code for the permittivities", "known_error": "In 34 cases in oxides and halides, of which only three were free holes, it agreed with measurement on whether a carrier traps itself."}, "notes": ["A starting distortion around a single atom was calculated for Se and Cu, and for no other element.", "The remaining notes are on the crystal's structure and ground state.", "r²SCAN puts Cu's and Ag's filled d levels too high, so such a compound's gap is typically 0.6 to 1.1 eV too narrow, and can close."], "values": {"trapping_energy_eV": 0.0}, "structure": {"cell": {"a": 5.595, "c": 11.775}, "sites": [["Ag", "2a", 0, 0, 0], ["Cu", "2b", 0, 0, 0.5], ["Al", "4d", 0, 0.5, 0.25], ["Se", "8i", 0.2346, 0.2346, 0.368]], "relaxed_in": "r²SCAN", "starting_structure": "a calculated one from the Alexandria database"}, "ground_state": {"method": "r²SCAN", "program": "our DFT code", "energy_above_hull_meV_per_atom": 34, "magnetic_order": "none"}, "notes_on_the_results": {"notes": ["The supercell has 48 atoms, and its images lie 10.6 Å apart. In that cell, at one mean-value k-point, away from Γ, VASP relaxed four starting distortions with PBEsol, in which none bound the hole, and then the likeliest of them with r²SCAN. In r²SCAN, at that k-point, the undistorted cell's highest filled orbital is 46% on Cu, 42% on Se and 11% on Ag, counting only what lies within spheres about the atoms.", "No self-trapped hole was found. From the likeliest starting structure it spread too far to count as localised in both functionals, even when the forces that it exerts on the atoms were artificially increased. So the trapping energy is given as 0. A large polaron, wider than the cell, isn't ruled out."]}, "run_times": {"this_property": ["Our DFT code, r²SCAN single point (8 atoms, 75 k-points): 11 s on 4 vCPUs (Intel Xeon Platinum 8488C).", "Our DFT code, r²SCAN DFPT Γ-point phonons, permittivity and Born charges with their ground state (8 atoms, 147 k-points, 8×8×8 k-mesh for the density and further k-points of its own for the field's response): 3.2 min on 4 vCPUs (Intel Xeon 6975P-C)."]}}